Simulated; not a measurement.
{"formula": "Ti2CN", "space_group": "P4/mmm", "property": "vacancy", "of": {"defect": "Ti vacancy", "site": ["Ti", "1a", 0, 0, 0], "charge": 0}, "method": {"name": "r²SCAN supercell, relaxed in a fixed cell", "program": "dft", "known_error": "In 25 pure metals the vacancy's energy was 0.3 eV from the measured one on average and up to 1.1 eV off; no alloy or metallic compound was checked, and of magnetic compounds only two oxides, whose O vacancies were 0.3 and 0.9 eV too high."}, "notes": ["It is in a supercell of 72 atoms that repeats every 9.6 Å.", "In the compound the chemical potential of Ti is at most its element's, and wherever it is lower, the vacancy costs less by as much.", "An element's sites are numbered in the order in which the structure lists them."], "caution": "The crystal's structure or ground state is in some doubt; see the notes after the results.", "structure": {"cell": {"a": 3.025, "c": 4.275}, "sites": [["Ti", "1a", 0, 0, 0], ["Ti", "1d", 0.5, 0.5, 0.5], ["C", "1b", 0, 0, 0.5], ["N", "1c", 0.5, 0.5, 0]], "relaxed_in": "r²SCAN", "starting_structure": "an ordered model of a disordered alloy, made by putting other elements into a structure from the Materials Project or the Crystallography Open Database and relaxing it with the learned potential PET-OMat"}, "values": {"formation_energy_with_its_atom_put_in_its_element_eV": 4.97, "the_same_with_no_atom_moved_eV": 5.91, "element_as": "ω-Ti (space group P6/mmm, lower in r²SCAN than its usual form)", "change_of_net_moment_muB": 0.0}, "ground_state": {"method": "r²SCAN", "program": "dft", "energy_above_hull_meV_per_atom": 6, "magnetic_order": "none"}, "notes_on_the_results": {"notes": ["Of the sites that DFT relaxed, the cheapest is Ti1.", "Relaxing moves the nearest atoms: 2 C by 0.06 Å outwards on average; 4 N by 0.10 Å outwards on average.", "A learned potential (PET-OMat) gave DFT its first guesses, and found no other low minimum by pushing the atoms around this vacancy. Also relaxed: Ti2, 1.17 eV higher (its largest move is Ti's 0.09 Å).", "The remaining notes are on the crystal's structure and ground state.", "The crystal lies 6 meV per atom above another structure of this formula, one from our own calculations in space group I4_1/amd."]}, "run_times": {"this_property": ["The learned potential PET-OMat, relaxations of a supercell with a vacancy (71 atoms, 2 defect positions): 23 s on 16 vCPUs (Intel Xeon).", "r²SCAN relaxation in a fixed cell, 3 runs (3×3×3 k-mesh, 5 steps): from 35 s to 44 s (both of those: 71 atoms) on 16 vCPUs (AMD EPYC), summing to 2.0 min.", "r²SCAN single point, 8 runs: from 10 s (4 atoms, 3,888 k-points) to 1.8 min (71 atoms, 6×6×6 k-mesh) on 16 vCPUs (AMD EPYC), summing to 6.2 min.", "r²SCAN single point (4 atoms, 486 k-points): 10 s on 4 vCPUs (AMD EPYC).", "Together these used 2.3 vCPU-hours.", "Its runs, timed or not, include those on the perfect crystal, but not any shared ones behind its element's energy."]}}